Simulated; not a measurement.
{"formula": "YPdBi", "space_group": "F-43m", "property": "point defect", "of": {"defect": "Sb on Bi's site"}, "method": {"name": "DD-RSH-CAM supercell at one k-point, with the atoms held where r²SCAN left them after a search in PBEsol, and corrected for its size", "program": "VASP 6.6.1, with our DFT code for the band gap and the permittivities, and pydefect 0.10.1 for the correction", "known_error": "This sort of defect wasn't checked systematically, but donors' levels deeper than 0.1 eV were 0.4 eV from measured ones on average, and anion vacancies' 0.2 eV."}, "notes": ["Those differ slightly, which adds to the error of any difference between the runs, and can by itself fail a check.", "Charges from +2 to −2 were calculated, in a supercell of 48 atoms whose images lie 11.6 Å apart. There, at one mean-value k-point, away from Γ, VASP relaxed 13 defect structures with PBEsol, and then, with r²SCAN, the best at each charge that the defect held. A relaxation stops, often at its first step in the second functional, once it is predicted to gain under 4 meV more in the first or 8 meV in the second, and that gain is counted. One that runs out of steps may have up to 50 meV left. The size correction (after Kumagai and Oba) uses a static permittivity of 19.9, from our DFT code's perturbation theory with r²SCAN. That functional gives this crystal a direct gap of only 0.18 eV, so the permittivity is a rough one, from a coarse k-mesh that avoids the points of high symmetry.", "An electron that might trap itself beside it wasn't sought. Only the nearest neighbours are listed, so longer bonds may be left out.", "The remaining notes are on the crystal's structure and ground state.", "The ground state's two gaps alone don't show whether spin–orbit coupling has inverted the bands.", "Without spin–orbit coupling, the gap in r²SCAN of a compound of Pb, Bi or Po can be far wider than the real one, as it is in PbTe and Bi₂Te₃.", "With spin–orbit coupling a gap in r²SCAN is usually too narrow, unless the bands are inverted, so it needn't be nearer the real one than the gap without."], "structure": {"cell": {"a": 6.686}, "sites": [["Y", "4a", 0, 0, 0], ["Pd", "4c", 0.25, 0.25, 0.25], ["Bi", "4b", 0.5, 0.5, 0.5]], "relaxed_in": "r²SCAN", "starting_structure": "a calculated one from the Materials Project"}, "values": {"host_band_gap_eV": 0.1, "stable_charges": [0], "transition_levels": []}, "ground_state": {"method": "r²SCAN", "program": "our DFT code", "energy_above_hull_meV_per_atom": 0, "magnetic_order": "none"}, "notes_on_the_results": {"notes": ["VASP then ran DD-RSH-CAM on one of the defect's structures and on the perfect cell, with the atoms held. Those are the states that were stable in r²SCAN or might become so, and the hybrid hasn't tested any other charge. The valence-band top is the perfect cell's highest level, moved by r²SCAN's step from its k-point to the true top, and the gap of 0.1 eV is DD-RSH-CAM's by our DFT code. These values leave out spin–orbit coupling, which narrows the ground state's gap by 0.12 eV. DD-RSH-CAM's share of exact exchange falls from 100% at short range to 4% at long range, which is the inverse of the crystal's electronic permittivity, and is half way between at 0.4 Å. Where a band edge is made of d levels whose shell isn't full, DD-RSH-CAM's gap can be far too wide: by 1 to 3 eV in the monoxides from MnO to NiO (Liu et al., 2020, J. Phys.: Condens. Matter 32, 015502). In our tests it is 0.7 eV too wide in TiO₂, whose shell is empty, and in LiCoO₂, whose cobalt has no moment, it is 6.5 eV where HSE06 gives 4.2.", "The defect is neutral at every Fermi level, with no level found in the gap. No positive state was found to be stable in the gap. No negative state was found to be stable in the gap.", "Counting from the valence-band top, the study from r²SCAN's energies, in HSE06's gap of 0.3 eV, has no level in the gap.", "At a charge of 0, it has 4 Pd at 2.83 Å and 6 Y at 3.33 Å, where Bi had 4 Pd at 2.90 Å and 6 Y at 3.34 Å."]}, "run_times": {"this_property": ["Our DFT code, r²SCAN DFPT permittivity and Born charges with their ground state (3 atoms, 8×8×8 k-mesh, 13×13×13 k-mesh for the density and further k-points of its own for the field's response): 25 s on 4 vCPUs (AMD EPYC).", "Our DFT code, RPA@r²SCAN dielectric matrix at one q-point with its ground state (3 atoms, 2×2×2 k-mesh, 671 empty bands, 150 eV screening cutoff): 6 s on 4 vCPUs (AMD EPYC).", "Our DFT code, DD-RSH-CAM single point (3 atoms, 6×6×6 k-mesh): 11 s on 16 vCPUs (AMD EPYC).", "Our DFT code, DD-RSH-CAM's screened stand-in single point with band energies, 4 runs (3 atoms, 6×6×6 k-mesh): from 20 s (bands at 1 k-point) to 26 s (bands at 2 k-points) on 16 vCPUs (AMD EPYC), summing to 90 s.", "Our DFT code, r²SCAN single point (3 atoms, 5×5×5 k-mesh): 5 s on 4 vCPUs (AMD EPYC).", "Our DFT code, HSE06 single point with band energies, 4 runs (3 atoms, 6×6×6 k-mesh): from 14 s (bands at 1 k-point) to 19 s (bands at 2 k-points) on 16 vCPUs (AMD EPYC), summing to 68 s.", "Our DFT code, r²SCAN single point with band energies (3 atoms, 6×6×6 k-mesh, bands at 4 k-points): 6 s on 4 vCPUs (AMD EPYC).", "Our DFT code, r²SCAN DFPT permittivity and Born charges with their ground state (3 atoms, 5×5×5 k-mesh): 35 s on 4 vCPUs (AMD EPYC).", "Our DFT code, r²SCAN DFPT Γ-point phonons with their ground state (3 atoms, 5×5×5 k-mesh): 47 s on 4 vCPUs (AMD EPYC).", "pydefect, finite-size charge corrections, 12 runs: 2 s each on 4 vCPUs (Intel Xeon), summing to 24 s.", "Its runs, timed or not, include those on the perfect crystal, and the semilocal search for the defect's structures."]}}